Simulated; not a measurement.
{"formula": "Bi3InSn2Se8", "space_group": "C2/m", "property": "point defect", "of": {"defect": "interstitial H"}, "method": {"name": "r²SCAN+rVV10 supercell at one k-point, searched from several starting structures in PBEsol, corrected for its size, and set against HSE06's band edges", "program": "VASP 6.6.1, with our DFT code for the band edges and the permittivity, and pydefect 0.10.1 for the correction", "known_error": "Hydrogen's levels were 0.07 eV from measured ones on average in eight semiconductors; formation energies were 0.5 eV off for Schottky and Frenkel pairs, nearly all in halides, and a like calculation of neutral oxygen vacancies was 0.8 eV off."}, "notes": ["Charges from +1 to −1 were calculated, in a supercell of 70 atoms whose images lie 12.4 Å apart. There, at one mean-value k-point, away from Γ, VASP relaxed twelve defect structures with PBEsol, and then, with r²SCAN+rVV10, the best at each charge that the defect held. A relaxation stops, often at its first step in the second functional, once it is predicted to gain under 4 meV more in the first or 8 meV in the second, and that gain is counted. One that runs out of steps may have up to 50 meV left. The size correction (after Kumagai and Oba) uses a static permittivity of 26 to 69 by axis.", "H₂ is taken as no richer than at 1000 K and 1 bar, and all else is at 0 K.", "Only its likeliest places were calculated, so a lower one may have been missed. Only the nearest neighbours are listed, so longer bonds may be left out.", "The remaining notes are on the crystal's structure and ground state.", "Without spin–orbit coupling, the gap in r²SCAN+rVV10 of a compound of Pb, Bi or Po can be far wider than the real one, as it is in PbTe and Bi₂Te₃.", "With spin–orbit coupling a gap in r²SCAN+rVV10 is usually too narrow, so it needn't be nearer the real one than the gap without."], "structure": {"cell": {"a": 13.636, "b": 4.123, "c": 15.429, "beta": 114.09}, "sites": [["Bi", "2a", 0, 0, 0], ["Bi", "4i", 0.3495, 0, 0.1396], ["In", "2d", 0, 0.5, 0.5], ["Sn", "4i", 0.2819, 0, 0.6428], ["Se", "4i", 0.0028, 0, 0.1918], ["Se", "4i", 0.1184, 0, 0.4648], ["Se", "4i", 0.3354, 0, 0.9365], ["Se", "4i", 0.3397, 0, 0.3209]], "relaxed_in": "r²SCAN+rVV10", "starting_structure": "a calculated one from the Open Quantum Materials Database"}, "values": {"host_band_gap_eV": 0.65, "stable_charges": [1, 0], "transition_levels": [{"charges": "+1/0", "above_valence_band_eV": 0.65, "below_conduction_band_eV": 0.0, "kind": "shallow donor"}], "formation_energy_with_fermi_level_at_valence_band_top_eV": {"+1": 0.76, "0": 1.41, "-1": 2.46}, "formation_energy_with_fermi_level_in_mid_gap_eV": 1.08, "growth_for_these_energies": {"favours_the_defect": "most", "chemical_potentials_from_elements_at_0_K_eV": {"H": -0.71}, "in_equilibrium_with": ["H₂ gas at 1000 K and 1 bar"]}}, "ground_state": {"method": "r²SCAN+rVV10", "program": "our DFT code", "energy_above_hull_meV_per_atom": 8, "magnetic_order": "none"}, "notes_on_the_results": {"notes": ["Aligned by the mean electrostatic potential, HSE06's valence-band top lies 0.14 eV below r²SCAN+rVV10's, and its conduction-band bottom 0.05 eV above r²SCAN+rVV10's, whose gap is 0.46 eV with the supercell's settings. Spin–orbit coupling is left out, and may narrow that gap by up to about 1 eV. Unless it is said below, a deep level stays put while those edges move, so its depth changes by that edge's shift.", "The level (+1/0) is shallow: no deeper state of its electron was found by a search that began in PBEsol, and a hydrogen-like model with a calculated band mass of 0.18 free-electron masses binds it by under 0.01 eV. No negative state was found to be stable in the gap (though the crossing (+1/−1) lies only 0.20 eV inside the conduction band).", "At a charge of +1, it has 1 Se at 1.48 Å.", "At a charge of −1 it or the atoms near it can rearrange, but the best such structure that was found misses being stable by 0.40 eV where it comes nearest: it has 1 Bi at 1.85 Å, and one Bi atom has moved 0.8 Å towards it.", "The remaining notes are on the crystal's structure and ground state.", "Spin–orbit coupling takes the ground state's density of states at the Fermi level from 0.00 to 0.03 per eV per atom."]}, "run_times": {"this_property": ["Our DFT code, r²SCAN single point (14 atoms, 36 k-points): 12 s on 4 vCPUs (AMD EPYC).", "Our DFT code, r²SCAN single point (14 atoms, 135 k-points): 10 s on 16 vCPUs (Intel Xeon).", "Our DFT code, r²SCAN single point with band energies, 3 runs (14 atoms, 80 k-points): from 26 s (bands at 10 k-points) to 75 s (bands at 98 k-points) on 4 vCPUs (Intel Xeon), summing to 2.2 min.", "Our DFT code, r²SCAN single point with band energies, 3 runs (14 atoms): from 7 s (64 k-points, bands at 4 k-points) to 15 s (80 k-points, bands at 10 k-points) on 16 vCPUs, summing to 32 s.", "Our DFT code, HSE06 single point with band energies (14 atoms, 40 k-points, bands at 4 k-points): 3.2 min on 32 vCPUs (AMD EPYC).", "Our DFT code, r²SCAN DFPT Γ-point phonons, permittivity and Born charges with their ground state (14 atoms, 135 k-points, 270-point k-mesh for the density and further k-points of its own for the field's response): 5.9 min on 16 vCPUs (AMD EPYC).", "pydefect, finite-size charge corrections, 12 runs: 2 s each on 4 vCPUs (AMD EPYC), summing to 24 s.", "Its runs, timed or not, include those on the perfect crystal, and any on an element, but not those behind its hull of competing phases."]}}